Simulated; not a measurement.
{"formula": "Zn(OH)F", "space_group": "Pnma", "property": "infrared spectrum", "method": {"name": "r²SCAN, from the harmonic vibrations at Γ and the Born charges", "program": "dft", "known_error": "In our tests of r²SCAN on 200 measured infrared and Raman lines of 41 crystals, half of the frequencies were within 1.6% and nine in ten within 7%, soft ones worst, but no intensity was compared with a measurement."}, "notes": ["By symmetry, the optical modes are 8Ag + 4B1g + 8B2g + 4B3g, seen in Raman spectra alone; 7B1u + 3B2u + 7B3u, seen in infrared spectra alone; and 4Au, seen in neither.", "Only a few kinds of bond are examined in naming a mode's motion, so it may also stretch others.", "The lines are at their harmonic, transverse frequencies. Stability away from Γ wasn't calculated. Intensities are areas, averaged over directions and for a mole of the formula as it's written. A relative one has the largest as 100, and is null where symmetry forbids the line. Brackets give the direction of the field that is absorbed. Only the main shares of the kinetic energy are given.", "Harmonic stretches of bonds to H lie several per cent above the real ones.", "The remaining notes are on the crystal's structure and ground state.", "A real form can lie above another if it is made at high pressure or temperature. DFT can also misrank two forms, as r²SCAN puts rutile above anatase, and hcp Co above bcc.", "The gap in r²SCAN is typically 20 to 30% too narrow, by our tests."], "caution": "The crystal's structure or ground state is in some doubt; see the notes after the results.", "values": {"infrared_active_lines": 17, "strongest_line_cm-1": 3684, "its_intensity_km_per_mol": 503, "total_intensity_km_per_mol": 1586, "highest_polar_longitudinal_frequency_cm-1": 3719, "lines": [{"frequency_cm-1": 71, "symmetry": "Au", "relative_intensity": null, "raman_active": false, "kinetic_energy": "Zn 77%, O 19%"}, {"frequency_cm-1": 73, "symmetry": "Ag", "relative_intensity": null, "raman_active": true, "kinetic_energy": "Zn 69%, F 23%"}, {"frequency_cm-1": 98, "symmetry": "B3g", "relative_intensity": null, "raman_active": true, "kinetic_energy": "Zn 67%, F 25%"}, {"frequency_cm-1": 104, "symmetry": "B3u (∥ a)", "relative_intensity": 0, "raman_active": false, "kinetic_energy": "Zn 67%, O 22%"}, {"frequency_cm-1": 120, "symmetry": "B1g", "relative_intensity": null, "raman_active": true, "kinetic_energy": "Zn 85%"}, {"frequency_cm-1": 150, "symmetry": "B2g", "relative_intensity": null, "raman_active": true, "kinetic_energy": "Zn 80%"}, {"frequency_cm-1": 158, "symmetry": "B1u (∥ c)", "relative_intensity": 2, "raman_active": false, "kinetic_energy": "Zn 81%"}, {"frequency_cm-1": 169, "symmetry": "B2g", "relative_intensity": null, "raman_active": true, "kinetic_energy": "Zn 70%, F 26%"}, {"frequency_cm-1": 172, "symmetry": "Ag", "relative_intensity": null, "raman_active": true, "kinetic_energy": "F 72%, Zn 24%"}, {"frequency_cm-1": 176, "symmetry": "B3g", "relative_intensity": null, "raman_active": true, "kinetic_energy": "F 73%, Zn 18%", "motion": "stretches Zn–F"}, {"frequency_cm-1": 182, "symmetry": "B2u (∥ b)", "relative_intensity": 14, "raman_active": false, "kinetic_energy": "F 81%", "motion": "stretches Zn–F"}, {"frequency_cm-1": 190, "symmetry": "B1u (∥ c)", "relative_intensity": 13, "raman_active": false, "kinetic_energy": "F 79%, Zn 18%"}, {"frequency_cm-1": 193, "symmetry": "B1g", "relative_intensity": null, "raman_active": true, "kinetic_energy": "F 91%", "motion": "stretches Zn–F"}, {"frequency_cm-1": 203, "symmetry": "Au", "relative_intensity": null, "raman_active": false, "kinetic_energy": "F 93%", "motion": "stretches Zn–F"}, {"frequency_cm-1": 225, "symmetry": "B3u (∥ a)", "relative_intensity": 27, "raman_active": false, "kinetic_energy": "F 69%, Zn 28%"}, {"frequency_cm-1": 228, "symmetry": "Ag", "relative_intensity": null, "raman_active": true, "kinetic_energy": "Zn 91%"}, {"frequency_cm-1": 251, "symmetry": "B2g", "relative_intensity": null, "raman_active": true, "kinetic_energy": "F 68%, Zn 20%"}, {"frequency_cm-1": 278, "symmetry": "Ag", "relative_intensity": null, "raman_active": true, "kinetic_energy": "F 65%, O 30%", "motion": "stretches Zn–F"}, {"frequency_cm-1": 287, "symmetry": "B3u (∥ a)", "relative_intensity": 14, "raman_active": false, "kinetic_energy": "F 43%, O 33%, Zn 15%", "motion": "stretches Zn–F and Zn–O"}, {"frequency_cm-1": 308, "symmetry": "B1u (∥ c)", "relative_intensity": 9, "raman_active": false, "kinetic_energy": "F 89%", "motion": "stretches Zn–F"}, {"frequency_cm-1": 325, "symmetry": "B1u (∥ c)", "relative_intensity": 11, "raman_active": false, "kinetic_energy": "O 67%, Zn 17%", "motion": "shifts OH groups"}, {"frequency_cm-1": 330, "symmetry": "B2u (∥ b)", "relative_intensity": 34, "raman_active": false, "kinetic_energy": "O 73%, Zn 23%", "motion": "shifts OH groups"}, {"frequency_cm-1": 335, "symmetry": "B2g", "relative_intensity": null, "raman_active": true, "kinetic_energy": "O 70%", "motion": "shifts OH groups"}, {"frequency_cm-1": 336, "symmetry": "Au", "relative_intensity": null, "raman_active": false, "kinetic_energy": "O 69%, Zn 22%", "motion": "shifts OH groups"}, {"frequency_cm-1": 356, "symmetry": "Ag", "relative_intensity": null, "raman_active": true, "kinetic_energy": "O 54%, F 32%", "motion": "shifts OH groups"}, {"frequency_cm-1": 366, "symmetry": "B3u (∥ a)", "relative_intensity": 5, "raman_active": false, "kinetic_energy": "O 55%, Zn 23%", "motion": "shifts OH groups"}, {"frequency_cm-1": 366, "symmetry": "B3g", "relative_intensity": null, "raman_active": true, "kinetic_energy": "O 81%, Zn 15%", "motion": "shifts OH groups"}, {"frequency_cm-1": 372, "symmetry": "B1g", "relative_intensity": null, "raman_active": true, "kinetic_energy": "O 77%", "motion": "shifts OH groups"}, {"frequency_cm-1": 437, "symmetry": "B1u (∥ c)", "relative_intensity": 2, "raman_active": false, "kinetic_energy": "O 77%", "motion": "shifts OH groups"}, {"frequency_cm-1": 442, "symmetry": "B2g", "relative_intensity": null, "raman_active": true, "kinetic_energy": "F 79%", "motion": "stretches Zn–F"}, {"frequency_cm-1": 461, "symmetry": "B3u (∥ a)", "relative_intensity": 0, "raman_active": false, "kinetic_energy": "O 54%, F 44%", "motion": "stretches Zn–F and Zn–O"}, {"frequency_cm-1": 484, "symmetry": "Ag", "relative_intensity": null, "raman_active": true, "kinetic_energy": "O 86%", "motion": "shifts OH groups"}, {"frequency_cm-1": 488, "symmetry": "B2g", "relative_intensity": null, "raman_active": true, "kinetic_energy": "O 85%", "motion": "shifts OH groups"}, {"frequency_cm-1": 722, "symmetry": "Au", "relative_intensity": null, "raman_active": false, "kinetic_energy": "H 95%", "motion": "turns OH groups"}, {"frequency_cm-1": 722, "symmetry": "B2u (∥ b)", "relative_intensity": 32, "raman_active": false, "kinetic_energy": "H 95%", "motion": "turns OH groups"}, {"frequency_cm-1": 725, "symmetry": "B3u (∥ a)", "relative_intensity": 39, "raman_active": false, "kinetic_energy": "H 86%", "motion": "turns OH groups"}, {"frequency_cm-1": 794, "symmetry": "B1u (∥ c)", "relative_intensity": 0, "raman_active": false, "kinetic_energy": "H 80%, O 16%", "motion": "turns OH groups"}, {"frequency_cm-1": 840, "symmetry": "B1g", "relative_intensity": null, "raman_active": true, "kinetic_energy": "H 97%", "motion": "turns OH groups"}, {"frequency_cm-1": 840, "symmetry": "B3g", "relative_intensity": null, "raman_active": true, "kinetic_energy": "H 97%", "motion": "turns OH groups"}, {"frequency_cm-1": 858, "symmetry": "Ag", "relative_intensity": null, "raman_active": true, "kinetic_energy": "H 90%", "motion": "turns OH groups"}, {"frequency_cm-1": 863, "symmetry": "B2g", "relative_intensity": null, "raman_active": true, "kinetic_energy": "H 89%", "motion": "turns OH groups"}, {"frequency_cm-1": 3670, "symmetry": "Ag", "relative_intensity": null, "raman_active": true, "kinetic_energy": "H 94%", "motion": "stretches O–H"}, {"frequency_cm-1": 3674, "symmetry": "B2g", "relative_intensity": null, "raman_active": true, "kinetic_energy": "H 94%", "motion": "stretches O–H"}, {"frequency_cm-1": 3684, "symmetry": "B1u (∥ c)", "relative_intensity": 100, "raman_active": false, "kinetic_energy": "H 94%", "motion": "stretches O–H"}, {"frequency_cm-1": 3686, "symmetry": "B3u (∥ a)", "relative_intensity": 13, "raman_active": false, "kinetic_energy": "H 94%", "motion": "stretches O–H"}]}, "structure": {"cell": {"a": 10.312, "b": 3.127, "c": 4.63}, "sites": [["Zn", "4c", 0.1286, 0.25, 0.0153], ["O", "4c", 0.4462, 0.25, 0.29], ["H", "4c", 0.4213, 0.25, 0.0884], ["F", "4c", 0.3007, 0.25, 0.7811]], "relaxed_in": "r²SCAN", "starting_structure": "a measured one from the Crystallography Open Database"}, "ground_state": {"method": "r²SCAN", "program": "dft", "energy_above_hull_meV_per_atom": 25, "magnetic_order": "none"}, "notes_on_the_results": {"notes": ["The Born charges, as means over directions and each element's atoms, are 2.24 for Zn, −1.42 for O, 0.47 for H and −1.28 for F. A line's dipole needn't follow from the mean Born charges, since their principal values run from −1.63 to −1.05 for F.", "The remaining notes are on the crystal's structure and ground state.", "The crystal lies 25 meV per atom above another structure of this formula, one built by analogy with a form of CdOHF, in space group P2_12_12_1."]}, "run_times": {"this_property": ["r²SCAN DFPT Γ-point phonons, permittivity and Born charges with their ground state (16 atoms, 64 k-points, further k-points of its own for the field's response): 32 s on 16 vCPUs (Intel Xeon)."]}}